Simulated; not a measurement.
{"material": "amorphous Si₆₈Al₂₀Y₁₂ oxide", "family": "silicate glasses and oxynitrides", "design": {"base": "Si", "second": "Y", "second_percent": 12, "third": "Al", "third_percent": 20, "fourth": null, "fourth_percent": 0, "nitrogen": 0}, "nominal_atomic_percent": {"Al": 7.04, "O": 64.79, "Si": 23.94, "Y": 4.23}, "method": "One cell of this glass, which learned potentials quenched from the melt and DFT then relaxed. One cell's values scatter about the glass's. Springs kept the hot anions from pairing. So fast a quench leaves more disorder than a real glass has, and the composition may really crystallise or unmix. VASP then calculated the cells in r²SCAN+rVV10 at one k-point, without spin. A cell counts as relaxed if no force is over 0.15 eV/Å. A learned potential proposes how the ions follow a strain or a field, and directions in which it slides are pinned. That can leave one cell's modulus a fifth too high. The moduli are Voigt's averages, an upper bound. Neighbours are counted within 1.32 times the cation's usual distance to its three nearest anions, and their means are over the cations. The mean bond length averages each kind of bond's median. The formation energy is from the elements' crystals and molecules, whose runs had their own cutoff and k-meshes, with no correction. The electrons' responses are plain r²SCAN's. The spectrum is of independent electrons on a finer mesh, with the empty bands raised by HSE06's shift. Tauc's line is fitted where α is 30,000 to 200,000 per cm, and no gap is given where it ends well below the cells' lowest transitions. The index is at 633 nm, from ε∞ in a finite field, with that spectrum's dispersion.", "check_against_measurements": {"summary": "Against measurements on dense films and bulk glasses of oxides and oxynitrides, this method's mean error, and its root-mean-square error in a change, were: density 1% low and 5% (45 cases); Young's modulus 18% low and 21% (29 cases); index 1% high and 3% (34 cases); dielectric constant κ 3% low and 37% (76 cases); Tauc gap 13% low and 23% (31 cases, and 1 with no value). Over amorphous materials of all sorts, they were 1% high and 2% for 50 bond lengths, and 1% high and 13% for 53 coordination numbers. No formation energy or thermal conductivity was compared.", "properties": {"density": {"bar": "met", "least_change_taken_as_resolved": "12%"}, "Young's modulus": {"bar": "missed, with an error in a change of 21% (23% among films), against a bar of 11% and 64% for predicting no change", "least_change_taken_as_resolved": "26%"}, "refractive index": {"bar": "missed, with an error in a change of 4.1% among films, against a bar of 3.5% and 19% for predicting no change", "least_change_taken_as_resolved": "7%"}, "dielectric constant κ": {"bar": "missed, with an error in a change of 37% (45% among films), against a bar of 15% and 90% for predicting no change", "least_change_taken_as_resolved": "57%"}, "Tauc gap": {"bar": "missed, with an error in a change of 23%, against a bar of 9% and 39% for predicting no change", "least_change_taken_as_resolved": "26%"}, "mean bond length": {"bar": "missed, with an error in a change of 2.7% among films, against a bar of 2% and 22% for predicting no change", "least_change_taken_as_resolved": "4%"}, "mean coordination number": {"bar": "missed, with an error in a change of 13% (15% among films), against a bar of 10% and 69% for predicting no change", "least_change_taken_as_resolved": "17%"}}}, "atoms_in_the_cell": {"Al": 8, "O": 66, "Si": 24, "Y": 4}, "density_g_per_cm3": 2.709, "youngs_modulus_gpa": 81.048, "mean_coordination": 4.167, "mean_bond_length_angstrom": 1.749, "formation_energy_ev_per_atom": -3.089, "static_dielectric_constant": 5.725, "refractive_index": 1.561, "tauc_gap_ev": 6.476, "bulk_modulus_gpa": 48.867, "shear_modulus_gpa": 33.119, "electronic_dielectric_constant": 2.404, "hse06_gap_between_levels_at_gamma_ev": 5.676, "failures": [], "structure_from_the_learned_potential": {"cubic_cell_side_angstrom": 11.217, "positions_angstrom": {"Al": [[3.713, 9.626, 0.525], [11.169, 4.437, 0.925], [5.943, 7.016, 0.657], [2.92, 8.528, 9.117], [4.982, 4.385, 0.904], [7.14, 0.146, 9.418], [6.583, 4.464, 9.675], [3.344, 1.02, 5.069]], "O": [[8.315, 8.497, 7.704], [6.679, 6.627, 5.506], [6.514, 6.071, 10.494], [5.826, 5.698, 1.826], [1.795, 4.781, 9.409], [2.514, 9.157, 10.607], [4.458, 0.063, 6.053], [10.727, 4.208, 8.008], [4.076, 5.173, 5.663], [0.777, 9.888, 3.663], [3.551, 10.633, 1.873], [2.441, 6.366, 0.234], [8.108, 5.321, 4.035], [0.223, 9.694, 6.126], [0.869, 0.63, 10.555], [10.728, 9.093, 1.562], [7.033, 2.016, 2.206], [7.107, 9.693, 9.886], [2.315, 3.926, 4.269], [1.967, 4.342, 6.91], [11.21, 2.805, 0.414], [3.955, 3.863, 2.207], [11.168, 7.31, 3.337], [3.728, 2.523, 6.041], [4.8, 1.607, 0.964], [3.2, 6.149, 2.853], [9.032, 8.02, 10.272], [8.934, 10.495, 2.998], [10.731, 5.595, 10.961], [6.351, 3.511, 0.13], [2.129, 1.581, 1.481], [8.516, 5.085, 6.764], [10.639, 4.945, 4.334], [3.178, 0.951, 9.32], [9.588, 4.722, 1.882], [7.635, 0.936, 4.631], [1.715, 0.556, 5.249], [10.331, 0.441, 4.84], [6.199, 9.55, 6.807], [3.866, 8.576, 5.964], [9.969, 6.607, 8.352], [8.464, 9.929, 5.56], [1.218, 11.005, 8.111], [7.994, 0.021, 7.852], [4.026, 9.799, 8.276], [3.412, 6.812, 8.985], [1.189, 2.356, 8.506], [0.978, 6.67, 5.653], [7.319, 8.079, 0.893], [1.285, 4.612, 1.985], [8.839, 10.312, 0.441], [9.514, 7.06, 5.376], [3.905, 1.376, 3.498], [6.05, 3.587, 8.283], [4.381, 7.91, 1.047], [5.618, 0.667, 8.619], [7.205, 1.152, 10.829], [10.614, 9.228, 8.633], [8.402, 4.705, 9.395], [8.935, 2.923, 3.718], [6.37, 3.179, 4.624], [4.207, 4.754, 10.588], [10.837, 0.523, 1.618], [1.715, 8.415, 7.868], [2.004, 8.305, 2.006], [4.803, 10.478, 10.687]], "Si": [[0.498, 10.806, 4.967], [8.003, 9.09, 11.03], [4.634, 9.779, 6.638], [7.43, 2.298, 3.753], [8.189, 6.13, 5.533], [6.376, 1.935, 0.712], [9.497, 8.091, 8.694], [9.868, 10.466, 1.669], [10.93, 6.518, 4.732], [7.762, 9.854, 7.013], [0.574, 8.637, 2.682], [9.389, 5.104, 8.147], [0.678, 1.419, 0.752], [2.972, 5.651, 10.087], [0.623, 9.593, 7.665], [3.017, 3.943, 5.719], [3.598, 1.013, 1.971], [8.863, 11.066, 4.505], [1.078, 3.923, 8.24], [9.382, 4.442, 3.456], [1.571, 0.943, 9.158], [2.968, 7.119, 1.553], [4.378, 11.115, 9.308], [2.615, 4.548, 2.801]], "Y": [[8.807, 5.996, 0.117], [5.713, 5.309, 4.092], [5.833, 2.144, 6.846], [2.806, 6.843, 6.588]]}}, "structure_relaxed_by_dft": {"cubic_cell_side_angstrom": 11.215, "positions_angstrom": {"Al": [[3.73, 9.626, 0.535], [11.157, 4.442, 0.925], [5.942, 7.02, 0.671], [2.936, 8.53, 9.126], [4.971, 4.376, 0.896], [7.168, 0.145, 9.407], [6.565, 4.48, 9.666], [3.342, 1.024, 5.073]], "O": [[8.308, 8.475, 7.696], [6.669, 6.622, 5.522], [6.49, 6.078, 10.494], [5.814, 5.689, 1.826], [1.776, 4.795, 9.403], [2.53, 9.166, 10.614], [4.441, 0.065, 6.064], [10.712, 4.187, 8.01], [4.062, 5.168, 5.666], [0.778, 9.89, 3.665], [3.572, 10.635, 1.884], [2.44, 6.362, 0.243], [8.103, 5.332, 4.029], [0.232, 9.701, 6.132], [0.888, 0.63, 10.564], [10.743, 9.09, 1.55], [7.034, 2.04, 2.198], [7.102, 9.688, 9.873], [2.298, 3.921, 4.267], [1.948, 4.335, 6.907], [0.001, 2.809, 0.423], [3.932, 3.858, 2.192], [11.176, 7.315, 3.339], [3.712, 2.523, 6.045], [4.804, 1.621, 0.964], [3.196, 6.147, 2.865], [9.021, 8.004, 10.261], [8.938, 10.476, 2.981], [10.722, 5.592, 10.949], [6.352, 3.519, 0.111], [2.138, 1.583, 1.488], [8.525, 5.074, 6.746], [10.634, 4.951, 4.336], [3.196, 0.951, 9.32], [9.58, 4.719, 1.882], [7.628, 0.921, 4.605], [1.707, 0.574, 5.24], [10.317, 0.434, 4.832], [6.2, 9.558, 6.803], [3.862, 8.572, 5.969], [9.973, 6.594, 8.342], [8.458, 9.905, 5.542], [1.225, 11.005, 8.118], [8.024, 0.0, 7.848], [4.039, 9.798, 8.284], [3.418, 6.812, 8.998], [1.203, 2.357, 8.518], [0.976, 6.674, 5.663], [7.319, 8.079, 0.891], [1.265, 4.627, 1.994], [8.853, 10.304, 0.416], [9.509, 7.069, 5.371], [3.917, 1.389, 3.507], [6.03, 3.605, 8.271], [4.383, 7.907, 1.049], [5.641, 0.666, 8.616], [7.215, 1.152, 10.822], [10.61, 9.219, 8.629], [8.383, 4.704, 9.382], [8.932, 2.926, 3.729], [6.365, 3.179, 4.629], [4.185, 4.727, 10.58], [10.841, 0.522, 1.619], [1.726, 8.42, 7.882], [2.018, 8.311, 2.017], [4.822, 10.481, 10.699]], "Si": [[0.494, 10.811, 4.966], [8.001, 9.083, 11.018], [4.633, 9.777, 6.643], [7.425, 2.298, 3.752], [8.185, 6.136, 5.532], [6.383, 1.945, 0.701], [9.495, 8.076, 8.687], [9.874, 10.459, 1.652], [10.927, 6.524, 4.735], [7.768, 9.838, 7.003], [0.583, 8.64, 2.682], [9.381, 5.094, 8.139], [0.686, 1.421, 0.759], [2.962, 5.649, 10.088], [0.629, 9.593, 7.672], [2.997, 3.941, 5.718], [3.61, 1.021, 1.978], [8.853, 11.045, 4.49], [1.067, 3.92, 8.242], [9.376, 4.446, 3.459], [1.587, 0.943, 9.163], [2.972, 7.12, 1.56], [4.401, 11.115, 9.315], [2.602, 4.548, 2.799]], "Y": [[8.794, 5.977, 0.109], [5.702, 5.312, 4.103], [5.817, 2.158, 6.847], [2.803, 6.844, 6.598]]}}, "run_times": ["melt and quench on the learned potential PET-MAD-S 1.6 (with VASP's single points, to correct its pressure), 6 runs (97 to 102 atoms): 3,140 to 19,658 s each on 4 vCPUs (AMD EPYC, Intel Xeon).", "r²SCAN+rVV10 relaxation in VASP, 6 runs (97 to 102 atoms): 195 to 531 s each on 16 vCPUs (AMD EPYC, Intel Xeon).", "r²SCAN response to a field in VASP, 4 runs (97 to 102 atoms): 949 to 2,365 s each on 16 vCPUs (AMD EPYC, Intel Xeon).", "r²SCAN response to a field in VASP (again, by damped steps, as the Born charges had missed their sum rule) (102 atoms): 1,784 s on 16 vCPUs (AMD EPYC).", "r²SCAN+rVV10 force constants in VASP, 4 runs (97 to 102 atoms): 509 to 728 s each on 16 vCPUs (AMD EPYC, Intel Xeon).", "r²SCAN+rVV10 elastic constants in VASP, 6 runs (97 to 102 atoms): 767 to 1,150 s each on 16 vCPUs (AMD EPYC, Intel Xeon).", "HSE06 levels in VASP, 4 runs (97 to 102 atoms): 139 to 271 s each on 16 vCPUs (AMD EPYC).", "r²SCAN optical spectrum in VASP, 4 runs (97 to 102 atoms): 556 to 902 s each on 16 vCPUs (AMD EPYC)."]}